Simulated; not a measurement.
{"formula": "TaP4", "space_group": "C2/c", "property": "orbital make-up of the electronic states", "method": {"name": "r²SCAN, with Löwdin's projections of the states", "program": "our DFT code", "known_error": "In our tests on 61 crystals, our DFT code and VASP agreed within 0.05 eV on a centre and 1 point on a share nine times in ten, but another choice of orbitals often changes a share by 10 to 60% of itself, and typically moves a centre by 0.1 eV, or by 0.3 for an early metal's d and 0.7 for a metal's p."}, "notes": ["Our DFT code projects the states on free atoms' orbitals, made orthogonal by Löwdin's method, and our own script averages over energy, so counts and shares are approximate.", "A shell's centre is the mean energy of the middle 80% of its filled states, over all its element's atoms, and its marks are the means around their 10% and 90% points. Its count includes its share of the bonds, so a formally empty shell has one too.", "Energies are from the Fermi level, and states are counted down to −17 eV. A shell may have gaps between its marks, so its centre is a mean and needn't be a level. Weight in a distant band can pull a mark far out, and the centre too.", "Densities of states are of both spins, and are converged to about 5%, except beside narrow peaks and in dips. Those at the Fermi level are averaged over about 0.1 eV, so beside a steep edge they take in its tail.", "The rest of the states lies in shells that aren't named, such as most elements' outer s, or in no orbital, as between the atoms. Most metals' empty p shells aren't projected on, so their neighbours' counts and shares take in part of that weight.", "These states are calculated without spin–orbit coupling, which would split Ta 5d."], "structure": {"cell": {"a": 5.391, "b": 11.426, "c": 6.008, "beta": 110.95}, "sites": [["Ta", "4e", 0, 0.0631, 0.25], ["P", "8f", 0.2198, 0.4071, 0.3168], ["P", "8f", 0.222, 0.273, 0.8123]], "relaxed_in": "r²SCAN", "starting_structure": "a calculated one from the Open Quantum Materials Database"}, "values": {"filled_shells": {"Ta 5d": {"electrons_per_atom": 4.3, "centre_eV": -2.53, "lower_mark_eV": -7.7, "upper_mark_eV": -0.3}, "P 3p": {"electrons_per_atom": 3.4, "centre_eV": -4.71, "lower_mark_eV": -10.1, "upper_mark_eV": -1.8}}, "states_at_the_fermi_level_per_eV_per_atom": 0.34, "mean_states_per_eV_per_atom_in_ranges_from_the_fermi_level": {"−1.5 to 0 eV": 0.39, "−0.3 to 0 eV": 0.48, "0 to 0.3 eV": 0.28, "0 to 1.5 eV": 0.22}, "shares_at_the_fermi_level_percent": {"Ta 5d": 64, "P 3p": 27, "the rest": 9}, "states_at_the_fermi_level_per_eV_per_atom_of_its_element": {"Ta 5d": 1.08, "P 3p": 0.11}}, "ground_state": {"method": "r²SCAN", "program": "our DFT code", "energy_above_hull_meV_per_atom": 75, "magnetic_order": "none"}, "notes_on_the_results": {"notes": ["Within 1.5 eV of the Fermi level the density of states, per eV and atom and averaged over about 0.1 eV, is highest (0.57) at −0.30 eV. It stays above half of that from −0.68 to +0.13 eV. Within 1.5 eV of the Fermi level it is lowest (0.11) at +0.95 eV."]}, "run_times": {"this_property": ["Our DFT code, r²SCAN single point with density of states (10 atoms, 448 k-points, 2,352-point k-mesh for the density of states): 65 s on 16 vCPUs (Intel Xeon)."]}}